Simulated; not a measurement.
{"material": "amorphous Ba₀.₈La₀.₂O₁.₁ on Si", "family": "amorphous insulators on silicon, germanium and other cubic channels", "design": {"channel": "Si", "host": "Ba", "guest": "La", "share": 0.2, "nitrogen": 0}, "what": "one periodic stack of amorphous Ba₀.₈La₀.₂O₁.₁ and Si(001), with two interfaces", "formula": "Ba40La10O71Si88", "method": "A stack is periodic, with two abrupt interfaces on Si(001), and has no native oxide, interlayer, hydrogen or fixed charge. The insulator has just enough extra anions to take the electrons of the faces' cut bonds. The insulator was melted and quenched between the faces by the learned potential PET-MAD, with every mass set to 25 u, under restraints that keep the channel whole, its back bonds free of anions, the anions apart and the film unpolarised. Then r²SCAN relaxed it for up to about eight steps at one k-point, with the channel's inner planes held, and lined up the two sides by the potentials at their atoms. The insulator's edges are medians over 6 cells of the glass alone, which PET-MAD quenched and r²SCAN relaxed. They are from PBE0 with 1/ε∞ of exact exchange, in one snapshot of PET-MAD's zero-point and 300 K vibrations. The channel's edges are HSE06's at r²SCAN's lattice, with the valence edge raised as spin–orbit coupling raises r²SCAN's. The code is our DFT code, but for the channel's lattice and spin–orbit shift and the glass's ε∞, which are VASP's.", "check_against_measurements": {"summary": "This method failed its check, against internal photoemission from one group on 12 channels and photoemission from seven groups on silicon. Between channels, a change in the insulator's conduction edge over the channel's valence edge was 0.68 eV off (root mean square), where 0.5 was allowed and predicting no change gives 0.70. A change of insulator was 0.69 eV off for electrons, against 0.64, and 0.87 for holes, against 0.92. Without silica, both were about twice as far off as predicting no change. Against internal photoemission, the conduction edges of insulators other than silica lay 0.5 eV too low on silicon, on average, and 0.5 eV too high on germanium. Barriers for holes were 0.7 eV too high on average, and Al₂O₃'s and HfO₂'s on silicon 0.9 to 2.3 eV too high. Nine of the alloy channels weren't compared, SiGe among them. The channel's gap, which the barrier for electrons subtracts, is unchecked, as are the density, the permittivity and the bonds.", "properties": {}}, "caveats": ["The potential feels no long-range field, and it sets where the ions near the interface end up, and so the interface's dipole. Melting eight pairs again in r²SCAN moved their mean barriers by up to 0.7 eV, and the standard errors leave that out.", "A stack has a gap if r²SCAN gives it over 0.3 eV at its one k-point. The others are averaged in, and the mean is unsound if they are the majority.", "By our own rule, a cell is partly crystallised if its cations' strongest Bragg peak is over half a perfect crystal's. Glassy ones have 0.15 to 0.4 of it, and some lie between.", "The hybrid's gaps of these glasses can miss those of real films by about 2 eV either way. Silica's is 9.9 eV against a measured 8.9 (Afanas'ev and Stesmans, 2000)."], "this_stack": {"electron_barrier_ev": 0.776, "hole_barrier_ev": 2.313, "r2scan_gap_at_one_k_point_ev": 1.115}, "mean_of_all_stacks": {"electron_barrier_ev": 1.065, "hole_barrier_ev": 2.023, "percent_with_a_gap": 60.0}, "partly_crystallised": false, "strongest_bragg_peak_of_the_cations": 0.411, "mean_atom_of_the_channel_faces": {"bonds_to_insulator_anions": 2.0, "bonds_to_insulator_cations": 0.0, "bonds_along_the_face": 0.0, "share_with_under_four_bonds": 0.0}, "largest_force_left_ev_angstrom": 0.142, "quench_ps": 14.1, "structure_from_learned_potential": {"lattice_angstrom": [[10.88, 0.0, 0.0], [0.0, 10.88, 0.0], [0.0, 0.0, 38.167]], "sites_fractional": [["Si", 0.9853, 0.9804, 0.3564], ["Si", 0.2755, 0.2766, 0.357], ["Si", 0.0262, 0.5278, 0.3567], ["Si", 0.2349, 0.7375, 0.3564], ["Si", 0.5201, 0.0197, 0.355], ["Si", 0.7326, 0.2315, 0.3542], ["Si", 0.4863, 0.4805, 0.3583], ["Si", 0.7745, 0.7733, 0.3594], ["Si", 0.1296, 0.3802, 0.3216], ["Si", 0.3752, 0.1284, 0.321], ["Si", 0.1269, 0.8762, 0.3205], ["Si", 0.3794, 0.6257, 0.3225], ["Si", 0.6261, 0.3779, 0.3207], ["Si", 0.8799, 0.1249, 0.3209], ["Si", 0.629, 0.8728, 0.322], ["Si", 0.877, 0.6294, 0.3224], ["Si", 0.0036, 0.2532, 0.2859], ["Si", 0.2513, 0.0023, 0.2854], ["Si", 0.0005, 0.7511, 0.285], ["Si", 0.2533, 0.5035, 0.2852], ["Si", 0.5013, 0.2518, 0.2848], ["Si", 0.7513, 0.0004, 0.2853], ["Si", 0.5018, 0.7504, 0.2861], ["Si", 0.7527, 0.5032, 0.286], ["Si", 0.125, 0.125, 0.2494], ["Si", 0.375, 0.375, 0.2494], ["Si", 0.125, 0.625, 0.2494], ["Si", 0.375, 0.875, 0.2494], ["Si", 0.625, 0.125, 0.2494], ["Si", 0.875, 0.375, 0.2494], ["Si", 0.625, 0.625, 0.2494], ["Si", 0.875, 0.875, 0.2494], ["Si", 0.0, 0.0, 0.2138], ["Si", 0.25, 0.25, 0.2138], ["Si", 0.0, 0.5, 0.2138], ["Si", 0.25, 0.75, 0.2138], ["Si", 0.5, 0.0, 0.2138], ["Si", 0.75, 0.25, 0.2138], ["Si", 0.5, 0.5, 0.2138], ["Si", 0.75, 0.75, 0.2138], ["Si", 0.125, 0.375, 0.1782], ["Si", 0.375, 0.125, 0.1782], ["Si", 0.125, 0.875, 0.1782], ["Si", 0.375, 0.625, 0.1782], ["Si", 0.625, 0.375, 0.1782], ["Si", 0.875, 0.125, 0.1782], ["Si", 0.625, 0.875, 0.1782], ["Si", 0.875, 0.625, 0.1782], ["Si", 0.0, 0.25, 0.1425], ["Si", 0.25, 0.0, 0.1425], ["Si", 0.0, 0.75, 0.1425], ["Si", 0.25, 0.5, 0.1425], ["Si", 0.5, 0.25, 0.1425], ["Si", 0.75, 0.0, 0.1425], ["Si", 0.5, 0.75, 0.1425], ["Si", 0.75, 0.5, 0.1425], ["Si", 0.125, 0.125, 0.1069], ["Si", 0.375, 0.375, 0.1069], ["Si", 0.125, 0.625, 0.1069], ["Si", 0.375, 0.875, 0.1069], ["Si", 0.625, 0.125, 0.1069], ["Si", 0.875, 0.375, 0.1069], ["Si", 0.625, 0.625, 0.1069], ["Si", 0.875, 0.875, 0.1069], ["Si", 0.0018, 0.9997, 0.0715], ["Si", 0.2507, 0.2478, 0.0713], ["Si", 0.0019, 0.4966, 0.0708], ["Si", 0.2532, 0.7477, 0.0711], ["Si", 0.501, 0.9983, 0.071], ["Si", 0.7516, 0.249, 0.0705], ["Si", 0.5028, 0.4973, 0.0716], ["Si", 0.7514, 0.7475, 0.0715], ["Si", 0.1253, 0.3704, 0.0347], ["Si", 0.3762, 0.1219, 0.0355], ["Si", 0.1309, 0.8753, 0.0363], ["Si", 0.3801, 0.6231, 0.0358], ["Si", 0.6247, 0.3711, 0.0347], ["Si", 0.8789, 0.1255, 0.0348], ["Si", 0.6247, 0.8715, 0.0357], ["Si", 0.8765, 0.6202, 0.0356], ["Si", 0.0249, 0.2241, 0.9977], ["Si", 0.2369, 0.0145, 0.9995], ["Si", 0.9866, 0.7678, 0.0031], ["Si", 0.2737, 0.4777, 0.0022], ["Si", 0.4795, 0.2631, 0.9997], ["Si", 0.7717, 0.9765, 0.0024], ["Si", 0.5224, 0.7268, 0.9996], ["Si", 0.7311, 0.515, 0.0], ["O", 0.5493, 0.3643, 0.6378], ["La", 0.1014, 0.3094, 0.6765], ["O", 0.5419, 0.6406, 0.5592], ["Ba", 0.7637, 0.5031, 0.4221], ["O", 0.2332, 0.3955, 0.6287], ["O", 0.5835, 0.2792, 0.5501], ["Ba", 0.3066, 0.6685, 0.5446], ["Ba", 0.5138, 0.9841, 0.9333], ["O", 0.1308, 0.1185, 0.9896], ["Ba", 0.946, 0.5722, 0.5104], ["Ba", 0.8464, 0.2393, 0.5005], ["O", 0.7292, 0.0127, 0.9631], ["Ba", 0.7462, 0.2372, 0.9399], ["Ba", 0.5412, 0.4711, 0.496], ["O", 0.0299, 0.7288, 0.9642], ["La", 0.5074, 0.1153, 0.6715], ["O", 0.9507, 0.4152, 0.6426], ["Ba", 0.0039, 0.4999, 0.94], ["Ba", 0.5269, 0.8933, 0.5953], ["Ba", 0.2006, 0.0191, 0.7164], ["O", 0.2219, 0.227, 0.3934], ["O", 0.6676, 0.8495, 0.8988], ["O", 0.0615, 0.7664, 0.4757], ["Ba", 0.9817, 0.8322, 0.7706], ["O", 0.8766, 0.3838, 0.5562], ["Ba", 0.7583, 0.9889, 0.8482], ["O", 0.4905, 0.4955, 0.7246], ["O", 0.4183, 0.9339, 0.5317], ["O", 0.6255, 0.1265, 0.364], ["La", 0.0473, 0.6609, 0.8531], ["O", 0.9818, 0.4833, 0.3946], ["Ba", 0.7563, 0.151, 0.5901], ["O", 0.2802, 0.9682, 0.9612], ["Ba", 0.1782, 0.2198, 0.8167], ["O", 0.0624, 0.1137, 0.6498], ["O", 0.3155, 0.412, 0.7923], ["O", 0.954, 0.9487, 0.8884], ["O", 0.4019, 0.158, 0.4674], ["O", 0.7902, 0.9577, 0.7813], ["O", 0.6743, 0.994, 0.5528], ["O", 0.0141, 0.8631, 0.7059], ["O", 0.0401, 0.0968, 0.4743], ["O", 0.2277, 0.5253, 0.9646], ["O", 0.3845, 0.3738, 0.3683], ["O", 0.5395, 0.5303, 0.3948], ["Ba", 0.387, 0.2809, 0.5888], ["Ba", 0.6129, 0.7881, 0.5101], ["Ba", 0.328, 0.3602, 0.9188], ["O", 0.7724, 0.4663, 0.9619], ["La", 0.3858, 0.4447, 0.673], ["O", 0.5187, 0.2124, 0.9617], ["Ba", 0.5142, 0.2507, 0.8451], ["O", 0.2789, 0.7861, 0.3946], ["Ba", 0.0014, 0.2568, 0.4145], ["O", 0.4806, 0.0736, 0.8025], ["O", 0.6737, 0.0297, 0.6386], ["O", 0.1632, 0.6703, 0.796], ["O", 0.4775, 0.7675, 0.961], ["O", 0.8932, 0.597, 0.8119], ["O", 0.4775, 0.9845, 0.3945], ["O", 0.1737, 0.4721, 0.5432], ["Ba", 0.8161, 0.1874, 0.7684], ["Ba", 0.1788, 0.9373, 0.5114], ["O", 0.6312, 0.625, 0.9901], ["O", 0.9515, 0.2469, 0.7146], ["Ba", 0.7595, 0.3823, 0.6867], ["O", 0.727, 0.6057, 0.4853], ["O", 0.3942, 0.659, 0.4762], ["O", 0.9667, 0.2979, 0.8108], ["O", 0.4571, 0.7152, 0.7864], ["Ba", 0.868, 0.0362, 0.6836], ["La", 0.5846, 0.1703, 0.43], ["Ba", 0.0166, 0.4745, 0.767], ["O", 0.7703, 0.273, 0.3935], ["Ba", 0.0078, 0.6458, 0.6798], ["O", 0.9842, 0.2616, 0.9584], ["O", 0.7039, 0.1926, 0.8773], ["O", 0.3754, 0.3704, 0.9911], ["Ba", 0.9024, 0.9139, 0.4447], ["O", 0.1905, 0.5218, 0.7068], ["O", 0.7325, 0.7332, 0.3981], ["Ba", 0.8178, 0.4037, 0.8466], ["O", 0.1532, 0.0068, 0.7812], ["O", 0.4261, 0.9791, 0.7087], ["La", 0.5343, 0.0957, 0.5144], ["O", 0.3814, 0.0654, 0.6172], ["O", 0.6673, 0.3154, 0.4643], ["Ba", 0.633, 0.6152, 0.916], ["O", 0.2817, 0.1748, 0.8787], ["Ba", 0.6758, 0.5778, 0.7692], ["Ba", 0.2583, 0.0208, 0.4198], ["La", 0.0638, 0.3755, 0.5868], ["O", 0.8559, 0.5569, 0.723], ["O", 0.6622, 0.3645, 0.7968], ["O", 0.1329, 0.6308, 0.3672], ["La", 0.3183, 0.5874, 0.7566], ["O", 0.6552, 0.1811, 0.7134], ["Ba", 0.1205, 0.0803, 0.9149], ["O", 0.8787, 0.8799, 0.368], ["O", 0.8787, 0.8714, 0.9936], ["La", 0.8559, 0.8325, 0.9254], ["O", 0.0022, 0.3943, 0.4727], ["O", 0.1559, 0.1829, 0.5643], ["Ba", 0.6768, 0.4726, 0.5857], ["O", 0.8823, 0.6413, 0.8981], ["O", 0.142, 0.5019, 0.8814], ["O", 0.2346, 0.7699, 0.8723], ["O", 0.168, 0.8511, 0.5723], ["O", 0.4925, 0.4698, 0.887], ["O", 0.6756, 0.0301, 0.4668], ["Ba", 0.3555, 0.578, 0.8434], ["Ba", 0.1826, 0.619, 0.4405], ["Ba", 0.5649, 0.9222, 0.7594], ["O", 0.0342, 0.0237, 0.3943], ["Ba", 0.2523, 0.7414, 0.9367], ["O", 0.3314, 0.257, 0.6948], ["Ba", 0.3077, 0.8976, 0.8184], ["Ba", 0.4729, 0.2698, 0.7551], ["La", 0.1781, 0.0223, 0.6051], ["Ba", 0.5028, 0.7493, 0.4175], ["Ba", 0.1855, 0.2769, 0.4986]]}, "structure_after_r2scan": {"lattice_angstrom": [[10.88, 0.0, 0.0], [0.0, 10.88, 0.0], [0.0, 0.0, 38.167]], "sites_fractional": [["Si", 0.9831, 0.9799, 0.3559], ["Si", 0.2746, 0.2747, 0.3564], ["Si", 0.0241, 0.5271, 0.3558], ["Si", 0.234, 0.7358, 0.356], ["Si", 0.5171, 0.0193, 0.3547], ["Si", 0.7303, 0.2299, 0.3543], ["Si", 0.4842, 0.4805, 0.3575], ["Si", 0.7716, 0.7732, 0.3586], ["Si", 0.1284, 0.3791, 0.3214], ["Si", 0.3742, 0.1279, 0.3205], ["Si", 0.1266, 0.8764, 0.3206], ["Si", 0.3778, 0.6251, 0.322], ["Si", 0.6255, 0.3771, 0.3207], ["Si", 0.8781, 0.125, 0.3208], ["Si", 0.6263, 0.873, 0.3218], ["Si", 0.875, 0.629, 0.322], ["Si", 0.0026, 0.2523, 0.2857], ["Si", 0.2506, 0.0015, 0.2851], ["Si", 0.0002, 0.7509, 0.285], ["Si", 0.2521, 0.5025, 0.285], ["Si", 0.5011, 0.2513, 0.2846], ["Si", 0.7504, 0.9998, 0.2852], ["Si", 0.5009, 0.7498, 0.2857], ["Si", 0.7518, 0.5021, 0.2857], ["Si", 0.125, 0.125, 0.2494], ["Si", 0.375, 0.375, 0.2494], ["Si", 0.125, 0.625, 0.2494], ["Si", 0.375, 0.875, 0.2494], ["Si", 0.625, 0.125, 0.2494], ["Si", 0.875, 0.375, 0.2494], ["Si", 0.625, 0.625, 0.2494], ["Si", 0.875, 0.875, 0.2494], ["Si", 0.0, 0.0, 0.2138], ["Si", 0.25, 0.25, 0.2138], ["Si", 0.0, 0.5, 0.2138], ["Si", 0.25, 0.75, 0.2138], ["Si", 0.5, 0.0, 0.2138], ["Si", 0.75, 0.25, 0.2138], ["Si", 0.5, 0.5, 0.2138], ["Si", 0.75, 0.75, 0.2138], ["Si", 0.125, 0.375, 0.1782], ["Si", 0.375, 0.125, 0.1782], ["Si", 0.125, 0.875, 0.1782], ["Si", 0.375, 0.625, 0.1782], ["Si", 0.625, 0.375, 0.1782], ["Si", 0.875, 0.125, 0.1782], ["Si", 0.625, 0.875, 0.1782], ["Si", 0.875, 0.625, 0.1782], ["Si", 0.0, 0.25, 0.1425], ["Si", 0.25, 0.0, 0.1425], ["Si", 0.0, 0.75, 0.1425], ["Si", 0.25, 0.5, 0.1425], ["Si", 0.5, 0.25, 0.1425], ["Si", 0.75, 0.0, 0.1425], ["Si", 0.5, 0.75, 0.1425], ["Si", 0.75, 0.5, 0.1425], ["Si", 0.125, 0.125, 0.1069], ["Si", 0.375, 0.375, 0.1069], ["Si", 0.125, 0.625, 0.1069], ["Si", 0.375, 0.875, 0.1069], ["Si", 0.625, 0.125, 0.1069], ["Si", 0.875, 0.375, 0.1069], ["Si", 0.625, 0.625, 0.1069], ["Si", 0.875, 0.875, 0.1069], ["Si", 0.9998, 0.0009, 0.0712], ["Si", 0.2503, 0.2472, 0.0714], ["Si", 0.0002, 0.498, 0.0707], ["Si", 0.2497, 0.7508, 0.071], ["Si", 0.4985, 0.0002, 0.0709], ["Si", 0.751, 0.2495, 0.0705], ["Si", 0.5007, 0.4984, 0.0714], ["Si", 0.7509, 0.7479, 0.0711], ["Si", 0.1219, 0.3681, 0.0357], ["Si", 0.3722, 0.121, 0.0344], ["Si", 0.1259, 0.8765, 0.0354], ["Si", 0.3739, 0.624, 0.0362], ["Si", 0.6228, 0.3709, 0.0348], ["Si", 0.8767, 0.1263, 0.0343], ["Si", 0.6216, 0.8731, 0.036], ["Si", 0.8759, 0.6211, 0.0344], ["Si", 0.0219, 0.227, 0.997], ["Si", 0.2281, 0.0167, 0.998], ["Si", 0.9813, 0.7717, 0.0011], ["Si", 0.2667, 0.4771, 0.0031], ["Si", 0.4758, 0.2661, 0.9995], ["Si", 0.7665, 0.9785, 0.0021], ["Si", 0.5173, 0.7277, 0.0008], ["Si", 0.7262, 0.5162, 0.0001], ["O", 0.5393, 0.3747, 0.6397], ["La", 0.0913, 0.346, 0.6764], ["O", 0.5222, 0.6225, 0.558], ["Ba", 0.7604, 0.5041, 0.4224], ["O", 0.226, 0.4179, 0.628], ["O", 0.5791, 0.2739, 0.5503], ["Ba", 0.2937, 0.6755, 0.544], ["Ba", 0.5012, 0.9863, 0.9355], ["O", 0.1262, 0.1224, 0.9865], ["Ba", 0.9379, 0.5764, 0.5109], ["Ba", 0.8327, 0.2452, 0.4993], ["O", 0.7208, 0.016, 0.963], ["Ba", 0.7432, 0.241, 0.9401], ["Ba", 0.5284, 0.4735, 0.4959], ["O", 0.0236, 0.7369, 0.9615], ["La", 0.509, 0.1516, 0.6697], ["O", 0.9452, 0.4589, 0.6436], ["Ba", 0.9912, 0.5101, 0.9386], ["Ba", 0.5104, 0.9117, 0.5989], ["Ba", 0.2066, 0.0595, 0.7155], ["O", 0.2215, 0.2228, 0.3928], ["O", 0.6472, 0.8566, 0.8982], ["O", 0.0502, 0.7738, 0.4756], ["Ba", 0.9904, 0.8692, 0.7689], ["O", 0.8673, 0.3814, 0.5567], ["Ba", 0.7272, 0.0013, 0.8442], ["O", 0.4874, 0.5197, 0.7244], ["O", 0.4062, 0.9276, 0.5328], ["O", 0.6225, 0.1258, 0.3639], ["La", 0.0235, 0.7146, 0.8542], ["O", 0.9786, 0.4827, 0.3937], ["Ba", 0.7658, 0.1431, 0.5883], ["O", 0.2733, 0.9634, 0.9605], ["Ba", 0.1769, 0.246, 0.8139], ["O", 0.0282, 0.1691, 0.6397], ["O", 0.3152, 0.4419, 0.7924], ["O", 0.9398, 0.9153, 0.8781], ["O", 0.3953, 0.1557, 0.4683], ["O", 0.796, 0.9866, 0.779], ["O", 0.6656, 0.9847, 0.554], ["O", 0.02, 0.9043, 0.7029], ["O", 0.0274, 0.1045, 0.4746], ["O", 0.2143, 0.5199, 0.9655], ["O", 0.3829, 0.3732, 0.3678], ["O", 0.5367, 0.5331, 0.3939], ["Ba", 0.3762, 0.3012, 0.5876], ["Ba", 0.604, 0.7853, 0.5147], ["Ba", 0.3139, 0.3504, 0.9212], ["O", 0.7612, 0.47, 0.961], ["La", 0.378, 0.4712, 0.6726], ["O", 0.511, 0.2192, 0.9604], ["Ba", 0.5154, 0.2776, 0.8457], ["O", 0.2781, 0.7829, 0.3944], ["Ba", 0.9991, 0.2571, 0.4143], ["O", 0.5122, 0.0856, 0.806], ["O", 0.6669, 0.0476, 0.6382], ["O", 0.1638, 0.7025, 0.7976], ["O", 0.4719, 0.767, 0.962], ["O", 0.8862, 0.6354, 0.8124], ["O", 0.4716, 0.9832, 0.3939], ["O", 0.1527, 0.4815, 0.5426], ["Ba", 0.8136, 0.2196, 0.7697], ["Ba", 0.1619, 0.9487, 0.5135], ["O", 0.6259, 0.6266, 0.9911], ["O", 0.9475, 0.2758, 0.7145], ["Ba", 0.7556, 0.418, 0.6882], ["O", 0.715, 0.6108, 0.4847], ["O", 0.3779, 0.6531, 0.4763], ["O", 0.9696, 0.3348, 0.8096], ["O", 0.4619, 0.7486, 0.784], ["Ba", 0.8635, 0.0715, 0.6835], ["La", 0.5737, 0.1732, 0.4305], ["Ba", 0.0169, 0.5158, 0.7684], ["O", 0.7693, 0.2718, 0.3934], ["Ba", 0.0075, 0.6805, 0.6789], ["O", 0.9738, 0.2763, 0.9597], ["O", 0.7097, 0.2158, 0.8754], ["O", 0.3734, 0.3754, 0.9916], ["Ba", 0.8915, 0.9166, 0.4448], ["O", 0.1898, 0.5553, 0.706], ["O", 0.7287, 0.7343, 0.3974], ["Ba", 0.8209, 0.4312, 0.8477], ["O", 0.1667, 0.0379, 0.7799], ["O", 0.4261, 0.0147, 0.7078], ["La", 0.5237, 0.0925, 0.5161], ["O", 0.3732, 0.0885, 0.6176], ["O", 0.6568, 0.3222, 0.4625], ["Ba", 0.6139, 0.6164, 0.9175], ["O", 0.2734, 0.1851, 0.8742], ["Ba", 0.6762, 0.6126, 0.7719], ["Ba", 0.2522, 0.0169, 0.4208], ["La", 0.0505, 0.382, 0.5885], ["O", 0.8542, 0.594, 0.7234], ["O", 0.6606, 0.3949, 0.7975], ["O", 0.1304, 0.6302, 0.3663], ["La", 0.3221, 0.6179, 0.7569], ["O", 0.6547, 0.2108, 0.7132], ["Ba", 0.1354, 0.0326, 0.9027], ["O", 0.8764, 0.8791, 0.367], ["O", 0.8709, 0.8725, 0.9922], ["La", 0.8341, 0.8388, 0.923], ["O", 0.99, 0.4026, 0.4716], ["O", 0.1564, 0.1935, 0.5629], ["Ba", 0.667, 0.4666, 0.5857], ["O", 0.8561, 0.6482, 0.898], ["O", 0.1333, 0.5632, 0.8839], ["O", 0.2253, 0.8364, 0.8757], ["O", 0.146, 0.8746, 0.5749], ["O", 0.4627, 0.4791, 0.8889], ["O", 0.6645, 0.0372, 0.4679], ["Ba", 0.3258, 0.5972, 0.8458], ["Ba", 0.171, 0.6216, 0.4406], ["Ba", 0.5738, 0.9515, 0.755], ["O", 0.0305, 0.023, 0.3941], ["Ba", 0.2486, 0.7312, 0.9363], ["O", 0.3225, 0.2867, 0.6951], ["Ba", 0.322, 0.923, 0.8173], ["Ba", 0.4755, 0.3024, 0.7551], ["La", 0.1661, 0.046, 0.6064], ["Ba", 0.5007, 0.7481, 0.4193], ["Ba", 0.1725, 0.2876, 0.4988]]}, "definitions": "The barrier for holes is the channel's valence edge less the insulator's, and that for electrons is the insulator's conduction edge less the channel's. By our own rule, the glass's valence edge passes over one filled level for every 20 anions, which in oxides usually puts it 0.2 to 0.7 eV under the highest, and with nitrogen can put it further. Its conduction edge passes over up to as many empty levels that are spread over fewer than ten atoms.", "run_times": ["r²SCAN and HSE06 on the channel's crystal in our DFT code (8 atoms): 26 s on 16 vCPUs (Intel Xeon).", "melt, quench and vibrations of the glass with PET-MAD, 6 runs (84 atoms): 1,101 to 1,841 s each on 4 vCPUs (AMD EPYC).", "r²SCAN relaxation of the glass in our DFT code, 6 runs (84 atoms): 346 to 811 s each on 16 vCPUs (AMD EPYC, Intel Xeon).", "levels of the glass in our DFT code, once with HSE06 and twice with dielectric-dependent PBE0, 6 runs (84 atoms): 245 to 793 s each on 16 vCPUs (AMD EPYC, Intel Xeon).", "melt and quench of the insulator on the channel with PET-MAD, 10 runs (209 atoms): 511 to 1,173 s each on 16 vCPUs (AMD EPYC, Intel Xeon).", "r²SCAN relaxation of the stack in our DFT code, 10 runs (209 atoms): 166 to 552 s each on 16 vCPUs (AMD EPYC, Intel Xeon)."]}